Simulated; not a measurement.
{"formula": "C22H14Br2N2", "space_group": "Pnc2", "property": "refractive index and optical absorption", "method": {"name": "r²SCAN+rVV10 by independent particles, moved to HSE06's gap, without excitons, local fields, phonons or spin–orbit coupling", "program": "dft", "known_error": "In our tests on three crystals of molecules or rare-gas atoms the refractive index was 6 to 9% too high, partly because their relaxed cells are denser than the measured ones."}, "notes": ["Local fields, which are strong in a molecule or a molecular ion, would lower the index most along its bonds, and can halve the birefringence.", "The onsets rest on HSE06's gap, which is too narrow in such crystals, and leave out excitons, which lower a real edge and so take back much of that error, or reverse it. In our two tests, that gap lay 0.3 and 0.4 eV above the measured edge of absorption.", "The remaining notes are on the crystal's structure and ground state.", "In a crystal of molecules, the gap in r²SCAN+rVV10 was typically 35 to 45% narrower than by G₀W₀ in our tests."], "values": {"refractive_index_at_long_wavelengths": 1.85, "electronic_permittivity": 3.43, "refractive_index_at_589_nm": 1.91, "refractive_index_at_589_nm_by_polarisation": {"along a": 1.95, "along b": 1.77, "along c": 2.0}, "birefringence_at_long_wavelengths": 0.203, "birefringence_at_589_nm": 0.232, "abbe_number": 19, "onset_of_direct_absorption_at_1_per_μm_eV": 4.24, "onset_above_band_gap_eV": 0.11, "onset_of_direct_absorption_at_10_per_μm_eV": 4.26, "direct_absorption_at_589_nm_per_μm": 0, "efficiency_of_an_ideal_solar_cell_0.5_μm_thick_by_direct_absorption_percent": 0.0}, "structure": {"cell": {"a": 7.677, "b": 11.118, "c": 10.311}, "sites": [["C", "4c", 0.0465, 0.1409, 0], ["C", "4c", 0.0423, 0.6387, 0.2694], ["C", "4c", 0.0602, 0.0522, 0.0967], ["C", "4c", 0.0908, 0.6387, 0.3999], ["C", "4c", 0.1717, 0.232, 0.9977], ["C", "4c", 0.168, 0.6326, 0.1729], ["C", "4c", 0.1976, 0.0636, 0.1841], ["C", "4c", 0.2678, 0.6365, 0.4321], ["C", "4c", 0.3163, 0.1574, 0.1733], ["C", "4c", 0.3436, 0.6284, 0.205], ["C", "4c", 0.393, 0.6319, 0.335], ["H", "4c", 0.0948, 0.1387, 0.744], ["H", "4c", 0.1279, 0.6296, 0.0722], ["H", "4c", 0.1623, 0.1979, 0.4246], ["H", "4c", 0.3073, 0.64, 0.5331], ["H", "4c", 0.4248, 0.1646, 0.2404], ["H", "4c", 0.4425, 0.6245, 0.1301], ["H", "4c", 0.4702, 0.13, 0.8609], ["N", "4c", 0.3035, 0.2406, 0.0809], ["Br", "4c", 0.2342, 0.553, 0.8154]], "relaxed_in": "r²SCAN+rVV10", "starting_structure": "a measured one from the Crystallography Open Database"}, "ground_state": {"method": "r²SCAN+rVV10", "program": "dft", "energy_above_hull_meV_per_atom": 289, "magnetic_order": "none"}, "notes_on_the_results": {"notes": ["Every transition is moved up by 0.76 eV, which makes the least direct gap 4.24 eV, as in HSE06. The band gap in HSE06 is 4.12 eV, and without phonons nothing is absorbed between the two.", "The transition across r²SCAN+rVV10's least direct gap, at Γ, is weak: its Kane energy 2|p|²/m is 0.60 eV, as a mean over polarisations (0.00 along a, 0.00 along b and 1.8 along c). That is summed over the 2 transitions within about 0.03 eV of the lowest. The first transition at that point whose mean Kane energy is 1 eV or more lies 0.68 eV higher. But absorption is strong just above that gap, so the transition across the least direct gap doesn't describe the edge.", "The polarisations' onsets lie close together: their spread, from where one reaches 1 per μm to where all do, is 0.01 eV.", "Up to 11 eV, the mean ε₂, smoothed by 0.1 eV, has a peak of 4.9 at 5.9 eV."]}, "run_times": {"this_property": ["HSE06 single point with band energies (80 atoms, 8 k-points, bands at 6 k-points): 78 s on 32 vCPUs (Intel Xeon).", "r²SCAN+rVV10 single point with independent-particle optics (80 atoms, 24 k-points, 330 bands, k·p interpolation between the k-points): 94 s on 16 vCPUs (Intel Xeon).", "r²SCAN+rVV10 single point with independent-particle optics (80 atoms, 24 k-points, 1 k-point for the optics, 115 empty bands): 45 s on 16 vCPUs (AMD EPYC).", "Together these used 79 vCPU-minutes."]}}